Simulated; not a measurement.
{"series": "on β-Si₃N₄(0001) with 6.0 NH₂ and 6.0 NH per nm²: YL₃ binds at N–H and loses L as HL", "what_changes": "the ligand L", "about": "These values are gathered from the members' own records, and the series may have further members that aren't given here. A pair of members is compared in the methods that have both. The methods disagree on it if two put it in opposite orders, each by more than any stated margin, and it's otherwise too close to tell if one is within that margin. Signs are counted likewise. A percentage is null where the mean size is within the margin. Agreement between methods doesn't show that they're right.", "quantities": [{"quantity": "the barrier from the lowest earlier minimum on the surface to the saddle, in eV", "methods_and_checks": ["Plane-wave PAW DFT on slabs in VASP 6.6.1, with no zero-point terms. A learned potential proposed the structures, r²SCAN+rVV10 converged them, and any other method is a single point on those. This sort of step missed our check against measurements. Against 4 measured apparent activation energies, of silanes with silica's OH and of water with Al–CH₃, with zero-point terms added, r²SCAN+rVV10 was off by 0.27 eV on average (31% of their mean size), and too low in 2. On the same structures the error was 0.26 eV (30%) in HSE06-D3(BJ), 0.28 eV (33%) in rev-vdW-DF2, 0.48 eV (56%) in RPBE. Of 5 differences over 0.3 eV between those cases, r²SCAN+rVV10 had the right sign in 3, and was off by 0.45 eV (55%) on average. One reference was measured in supercritical CO₂, and one is our slope through two measured rates. No barrier of a metal precursor, or on a nitride, was checked. As a rough test of energies, one molecule's ligand exchanges in r²SCAN+rVV10 released this share of a whole cycle's measured heat, which includes the film's condensation: 72% for Al₂O₃. These checks, and any counts of repeated searches, are from calculations in our DFT code, another code. On our DFT code's structures for 81 cases, VASP's barriers and energies differed from that code's by a mean 0.016 eV in r²SCAN+rVV10 (1.4% of their mean size), by 0.009 eV or less in HSE06-D3(BJ) and RPBE (under 1%), and by 0.031 eV in rev-vdW-DF2 (3%). In the 38 quickest of 64 cases that were repeated whole, r²SCAN+rVV10's values differed by a median 0.013 eV (1%). But three of those searches ended with another path or site, and had values up to fourfold, or 1.5 eV, apart. RPBE has no dispersion term, so can put a state that dispersion binds, as it does a large adsorbed molecule, far too high. The methods' agreement is therefore also counted without it. A value “on a cluster” is a hybrid's on the slab, corrected to the named method on a cluster that is cut from it, and so isn't independent of that hybrid's."], "members": [{"member": "Cp", "r²SCAN+rVV10": 1.72, "HSE06-D3(BJ)": 1.79, "rev-vdW-DF2": 1.62, "RPBE": 1.76, "ωB97M-V on a cluster": 1.95}, {"member": "MeCp", "r²SCAN+rVV10": 1.73, "HSE06-D3(BJ)": 1.86, "rev-vdW-DF2": 1.67, "RPBE": 1.89, "ωB97M-V on a cluster": 2.0}], "agreement": {"margin": 0.03, "all methods but RPBE and ωB97M-V on a cluster": {"on_each_member's_sign": {"agree": 2, "disagree": 0}, "on_each_pair's_order": {"agree": 0, "disagree": 0, "too_close_to_tell": 1}}, "all methods": {"on_each_member's_sign": {"agree": 2, "disagree": 0}, "on_each_pair's_order": {"agree": 0, "disagree": 0, "too_close_to_tell": 1}}, "HSE06-D3(BJ) against r²SCAN+rVV10": {"on_each_member's_sign": {"agree": 2, "disagree": 0}, "on_each_pair's_order": {"agree": 0, "disagree": 0, "too_close_to_tell": 1}, "mean_difference": 0.1, "mean_absolute_difference_as_percent_of_the_mean_size": 5.8, "mean_absolute_difference_in_changes_between_members_as_percent_of_their_mean_size": null}, "rev-vdW-DF2 against r²SCAN+rVV10": {"on_each_member's_sign": {"agree": 2, "disagree": 0}, "on_each_pair's_order": {"agree": 0, "disagree": 0, "too_close_to_tell": 1}, "mean_difference": -0.08, "mean_absolute_difference_as_percent_of_the_mean_size": 4.6, "mean_absolute_difference_in_changes_between_members_as_percent_of_their_mean_size": null}, "RPBE against r²SCAN+rVV10": {"on_each_member's_sign": {"agree": 2, "disagree": 0}, "on_each_pair's_order": {"agree": 0, "disagree": 0, "too_close_to_tell": 1}, "mean_difference": 0.1, "mean_absolute_difference_as_percent_of_the_mean_size": 5.8, "mean_absolute_difference_in_changes_between_members_as_percent_of_their_mean_size": null}, "ωB97M-V on a cluster against r²SCAN+rVV10": {"on_each_member's_sign": {"agree": 2, "disagree": 0}, "on_each_pair's_order": {"agree": 0, "disagree": 0, "too_close_to_tell": 1}, "mean_difference": 0.25, "mean_absolute_difference_as_percent_of_the_mean_size": 14.5, "mean_absolute_difference_in_changes_between_members_as_percent_of_their_mean_size": null}}}, {"quantity": "the largest rise on the whole way from the reactants to the products, any desorption included, in eV", "methods_and_checks": ["Plane-wave PAW DFT on slabs in VASP 6.6.1, with no zero-point terms. A learned potential proposed the structures, r²SCAN+rVV10 converged them, and any other method is a single point on those. This sort of step missed our check against measurements. Against 4 measured apparent activation energies, of silanes with silica's OH and of water with Al–CH₃, with zero-point terms added, r²SCAN+rVV10 was off by 0.27 eV on average (31% of their mean size), and too low in 2. On the same structures the error was 0.26 eV (30%) in HSE06-D3(BJ), 0.28 eV (33%) in rev-vdW-DF2, 0.48 eV (56%) in RPBE. Of 5 differences over 0.3 eV between those cases, r²SCAN+rVV10 had the right sign in 3, and was off by 0.45 eV (55%) on average. One reference was measured in supercritical CO₂, and one is our slope through two measured rates. No barrier of a metal precursor, or on a nitride, was checked. As a rough test of energies, one molecule's ligand exchanges in r²SCAN+rVV10 released this share of a whole cycle's measured heat, which includes the film's condensation: 72% for Al₂O₃. These checks, and any counts of repeated searches, are from calculations in our DFT code, another code. On our DFT code's structures for 81 cases, VASP's barriers and energies differed from that code's by a mean 0.016 eV in r²SCAN+rVV10 (1.4% of their mean size), by 0.009 eV or less in HSE06-D3(BJ) and RPBE (under 1%), and by 0.031 eV in rev-vdW-DF2 (3%). In the 38 quickest of 64 cases that were repeated whole, r²SCAN+rVV10's values differed by a median 0.013 eV (1%). But three of those searches ended with another path or site, and had values up to fourfold, or 1.5 eV, apart. RPBE has no dispersion term, so can put a state that dispersion binds, as it does a large adsorbed molecule, far too high. The methods' agreement is therefore also counted without it. A value “on a cluster” is a hybrid's on the slab, corrected to the named method on a cluster that is cut from it, and so isn't independent of that hybrid's."], "members": [{"member": "Cp", "r²SCAN+rVV10": 1.75, "HSE06-D3(BJ)": 1.79, "rev-vdW-DF2": 1.62, "RPBE": 2.6, "ωB97M-V on a cluster": 1.95}, {"member": "MeCp", "r²SCAN+rVV10": 1.73, "HSE06-D3(BJ)": 1.86, "rev-vdW-DF2": 1.67, "RPBE": 2.77, "ωB97M-V on a cluster": 2.0}], "agreement": {"margin": 0.03, "all methods but RPBE and ωB97M-V on a cluster": {"on_each_member's_sign": {"agree": 2, "disagree": 0}, "on_each_pair's_order": {"agree": 0, "disagree": 0, "too_close_to_tell": 1}}, "all methods": {"on_each_member's_sign": {"agree": 2, "disagree": 0}, "on_each_pair's_order": {"agree": 0, "disagree": 0, "too_close_to_tell": 1}}, "HSE06-D3(BJ) against r²SCAN+rVV10": {"on_each_member's_sign": {"agree": 2, "disagree": 0}, "on_each_pair's_order": {"agree": 0, "disagree": 0, "too_close_to_tell": 1}, "mean_difference": 0.085, "mean_absolute_difference_as_percent_of_the_mean_size": 4.9, "mean_absolute_difference_in_changes_between_members_as_percent_of_their_mean_size": null}, "rev-vdW-DF2 against r²SCAN+rVV10": {"on_each_member's_sign": {"agree": 2, "disagree": 0}, "on_each_pair's_order": {"agree": 0, "disagree": 0, "too_close_to_tell": 1}, "mean_difference": -0.095, "mean_absolute_difference_as_percent_of_the_mean_size": 5.5, "mean_absolute_difference_in_changes_between_members_as_percent_of_their_mean_size": null}, "RPBE against r²SCAN+rVV10": {"on_each_member's_sign": {"agree": 2, "disagree": 0}, "on_each_pair's_order": {"agree": 0, "disagree": 0, "too_close_to_tell": 1}, "mean_difference": 0.945, "mean_absolute_difference_as_percent_of_the_mean_size": 54.3, "mean_absolute_difference_in_changes_between_members_as_percent_of_their_mean_size": null}, "ωB97M-V on a cluster against r²SCAN+rVV10": {"on_each_member's_sign": {"agree": 2, "disagree": 0}, "on_each_pair's_order": {"agree": 0, "disagree": 0, "too_close_to_tell": 1}, "mean_difference": 0.235, "mean_absolute_difference_as_percent_of_the_mean_size": 13.5, "mean_absolute_difference_in_changes_between_members_as_percent_of_their_mean_size": null}}}, {"quantity": "the saddle's energy from the gas, in eV", "methods_and_checks": ["Plane-wave PAW DFT on slabs in VASP 6.6.1, with no zero-point terms. A learned potential proposed the structures, r²SCAN+rVV10 converged them, and any other method is a single point on those. This sort of step missed our check against measurements. Against 4 measured apparent activation energies, of silanes with silica's OH and of water with Al–CH₃, with zero-point terms added, r²SCAN+rVV10 was off by 0.27 eV on average (31% of their mean size), and too low in 2. On the same structures the error was 0.26 eV (30%) in HSE06-D3(BJ), 0.28 eV (33%) in rev-vdW-DF2, 0.48 eV (56%) in RPBE. Of 5 differences over 0.3 eV between those cases, r²SCAN+rVV10 had the right sign in 3, and was off by 0.45 eV (55%) on average. One reference was measured in supercritical CO₂, and one is our slope through two measured rates. No barrier of a metal precursor, or on a nitride, was checked. As a rough test of energies, one molecule's ligand exchanges in r²SCAN+rVV10 released this share of a whole cycle's measured heat, which includes the film's condensation: 72% for Al₂O₃. These checks, and any counts of repeated searches, are from calculations in our DFT code, another code. On our DFT code's structures for 81 cases, VASP's barriers and energies differed from that code's by a mean 0.016 eV in r²SCAN+rVV10 (1.4% of their mean size), by 0.009 eV or less in HSE06-D3(BJ) and RPBE (under 1%), and by 0.031 eV in rev-vdW-DF2 (3%). In the 38 quickest of 64 cases that were repeated whole, r²SCAN+rVV10's values differed by a median 0.013 eV (1%). But three of those searches ended with another path or site, and had values up to fourfold, or 1.5 eV, apart. RPBE has no dispersion term, so can put a state that dispersion binds, as it does a large adsorbed molecule, far too high. The methods' agreement is therefore also counted without it. A value “on a cluster” is a hybrid's on the slab, corrected to the named method on a cluster that is cut from it, and so isn't independent of that hybrid's."], "members": [{"member": "Cp", "r²SCAN+rVV10": 0.63, "HSE06-D3(BJ)": 0.64, "rev-vdW-DF2": 0.71, "RPBE": 2.6, "ωB97M-V on a cluster": 0.77}, {"member": "MeCp", "r²SCAN+rVV10": 0.62, "HSE06-D3(BJ)": 0.71, "rev-vdW-DF2": 0.74, "RPBE": 2.77, "ωB97M-V on a cluster": 0.8}], "agreement": {"margin": 0.03, "all methods but RPBE and ωB97M-V on a cluster": {"on_each_member's_sign": {"agree": 2, "disagree": 0}, "on_each_pair's_order": {"agree": 0, "disagree": 0, "too_close_to_tell": 1}}, "all methods": {"on_each_member's_sign": {"agree": 2, "disagree": 0}, "on_each_pair's_order": {"agree": 0, "disagree": 0, "too_close_to_tell": 1}}, "HSE06-D3(BJ) against r²SCAN+rVV10": {"on_each_member's_sign": {"agree": 2, "disagree": 0}, "on_each_pair's_order": {"agree": 0, "disagree": 0, "too_close_to_tell": 1}, "mean_difference": 0.05, "mean_absolute_difference_as_percent_of_the_mean_size": 8.0, "mean_absolute_difference_in_changes_between_members_as_percent_of_their_mean_size": null}, "rev-vdW-DF2 against r²SCAN+rVV10": {"on_each_member's_sign": {"agree": 2, "disagree": 0}, "on_each_pair's_order": {"agree": 0, "disagree": 0, "too_close_to_tell": 1}, "mean_difference": 0.1, "mean_absolute_difference_as_percent_of_the_mean_size": 16.0, "mean_absolute_difference_in_changes_between_members_as_percent_of_their_mean_size": null}, "RPBE against r²SCAN+rVV10": {"on_each_member's_sign": {"agree": 2, "disagree": 0}, "on_each_pair's_order": {"agree": 0, "disagree": 0, "too_close_to_tell": 1}, "mean_difference": 2.06, "mean_absolute_difference_as_percent_of_the_mean_size": 329.6, "mean_absolute_difference_in_changes_between_members_as_percent_of_their_mean_size": null}, "ωB97M-V on a cluster against r²SCAN+rVV10": {"on_each_member's_sign": {"agree": 2, "disagree": 0}, "on_each_pair's_order": {"agree": 0, "disagree": 0, "too_close_to_tell": 1}, "mean_difference": 0.16, "mean_absolute_difference_as_percent_of_the_mean_size": 25.6, "mean_absolute_difference_in_changes_between_members_as_percent_of_their_mean_size": null}}}, {"quantity": "the adsorption energy, in eV", "methods_and_checks": ["Plane-wave PAW DFT on slabs in VASP 6.6.1, with no zero-point terms. A learned potential proposed the structures, r²SCAN+rVV10 converged them, and any other method is a single point on those. This sort of step missed our check against measurements. Against 4 measured apparent activation energies, of silanes with silica's OH and of water with Al–CH₃, with zero-point terms added, r²SCAN+rVV10 was off by 0.27 eV on average (31% of their mean size), and too low in 2. On the same structures the error was 0.26 eV (30%) in HSE06-D3(BJ), 0.28 eV (33%) in rev-vdW-DF2, 0.48 eV (56%) in RPBE. Of 5 differences over 0.3 eV between those cases, r²SCAN+rVV10 had the right sign in 3, and was off by 0.45 eV (55%) on average. One reference was measured in supercritical CO₂, and one is our slope through two measured rates. No barrier of a metal precursor, or on a nitride, was checked. As a rough test of energies, one molecule's ligand exchanges in r²SCAN+rVV10 released this share of a whole cycle's measured heat, which includes the film's condensation: 72% for Al₂O₃. These checks, and any counts of repeated searches, are from calculations in our DFT code, another code. On our DFT code's structures for 81 cases, VASP's barriers and energies differed from that code's by a mean 0.016 eV in r²SCAN+rVV10 (1.4% of their mean size), by 0.009 eV or less in HSE06-D3(BJ) and RPBE (under 1%), and by 0.031 eV in rev-vdW-DF2 (3%). In the 38 quickest of 64 cases that were repeated whole, r²SCAN+rVV10's values differed by a median 0.013 eV (1%). But three of those searches ended with another path or site, and had values up to fourfold, or 1.5 eV, apart. RPBE has no dispersion term, so can put a state that dispersion binds, as it does a large adsorbed molecule, far too high. The methods' agreement is therefore also counted without it. A value “on a cluster” is a hybrid's on the slab, corrected to the named method on a cluster that is cut from it, and so isn't independent of that hybrid's."], "members": [{"member": "Cp", "r²SCAN+rVV10": -1.09, "HSE06-D3(BJ)": -1.15, "rev-vdW-DF2": -0.91, "RPBE": 0.84, "ωB97M-V on a cluster": -1.18}, {"member": "MeCp", "r²SCAN+rVV10": -1.11, "HSE06-D3(BJ)": -1.16, "rev-vdW-DF2": -0.92, "RPBE": 0.89, "ωB97M-V on a cluster": -1.2}], "agreement": {"margin": 0.03, "all methods but RPBE and ωB97M-V on a cluster": {"on_each_member's_sign": {"agree": 2, "disagree": 0}, "on_each_pair's_order": {"agree": 0, "disagree": 0, "too_close_to_tell": 1}}, "all methods": {"on_each_member's_sign": {"agree": 0, "disagree": 2}, "on_each_pair's_order": {"agree": 0, "disagree": 0, "too_close_to_tell": 1}}, "HSE06-D3(BJ) against r²SCAN+rVV10": {"on_each_member's_sign": {"agree": 2, "disagree": 0}, "on_each_pair's_order": {"agree": 0, "disagree": 0, "too_close_to_tell": 1}, "mean_difference": -0.055, "mean_absolute_difference_as_percent_of_the_mean_size": 5.0, "mean_absolute_difference_in_changes_between_members_as_percent_of_their_mean_size": null}, "rev-vdW-DF2 against r²SCAN+rVV10": {"on_each_member's_sign": {"agree": 2, "disagree": 0}, "on_each_pair's_order": {"agree": 0, "disagree": 0, "too_close_to_tell": 1}, "mean_difference": 0.185, "mean_absolute_difference_as_percent_of_the_mean_size": 16.8, "mean_absolute_difference_in_changes_between_members_as_percent_of_their_mean_size": null}, "RPBE against r²SCAN+rVV10": {"on_each_member's_sign": {"agree": 0, "disagree": 2}, "on_each_pair's_order": {"agree": 0, "disagree": 0, "too_close_to_tell": 1}, "mean_difference": 1.97, "mean_absolute_difference_as_percent_of_the_mean_size": 178.6, "mean_absolute_difference_in_changes_between_members_as_percent_of_their_mean_size": null}, "ωB97M-V on a cluster against r²SCAN+rVV10": {"on_each_member's_sign": {"agree": 2, "disagree": 0}, "on_each_pair's_order": {"agree": 0, "disagree": 0, "too_close_to_tell": 1}, "mean_difference": -0.09, "mean_absolute_difference_as_percent_of_the_mean_size": 8.2, "mean_absolute_difference_in_changes_between_members_as_percent_of_their_mean_size": null}}}, {"quantity": "the reaction energy, in eV", "methods_and_checks": ["Plane-wave PAW DFT on slabs in VASP 6.6.1, with no zero-point terms. A learned potential proposed the structures, r²SCAN+rVV10 converged them, and any other method is a single point on those. This sort of step missed our check against measurements. Against 4 measured apparent activation energies, of silanes with silica's OH and of water with Al–CH₃, with zero-point terms added, r²SCAN+rVV10 was off by 0.27 eV on average (31% of their mean size), and too low in 2. On the same structures the error was 0.26 eV (30%) in HSE06-D3(BJ), 0.28 eV (33%) in rev-vdW-DF2, 0.48 eV (56%) in RPBE. Of 5 differences over 0.3 eV between those cases, r²SCAN+rVV10 had the right sign in 3, and was off by 0.45 eV (55%) on average. One reference was measured in supercritical CO₂, and one is our slope through two measured rates. No barrier of a metal precursor, or on a nitride, was checked. As a rough test of energies, one molecule's ligand exchanges in r²SCAN+rVV10 released this share of a whole cycle's measured heat, which includes the film's condensation: 72% for Al₂O₃. These checks, and any counts of repeated searches, are from calculations in our DFT code, another code. On our DFT code's structures for 81 cases, VASP's barriers and energies differed from that code's by a mean 0.016 eV in r²SCAN+rVV10 (1.4% of their mean size), by 0.009 eV or less in HSE06-D3(BJ) and RPBE (under 1%), and by 0.031 eV in rev-vdW-DF2 (3%). In the 38 quickest of 64 cases that were repeated whole, r²SCAN+rVV10's values differed by a median 0.013 eV (1%). But three of those searches ended with another path or site, and had values up to fourfold, or 1.5 eV, apart. RPBE has no dispersion term, so can put a state that dispersion binds, as it does a large adsorbed molecule, far too high. The methods' agreement is therefore also counted without it. A value “on a cluster” is a hybrid's on the slab, corrected to the named method on a cluster that is cut from it, and so isn't independent of that hybrid's."], "members": [{"member": "Cp", "r²SCAN+rVV10": 0.35, "HSE06-D3(BJ)": 0.23, "rev-vdW-DF2": 0.38, "RPBE": 1.07}, {"member": "MeCp", "r²SCAN+rVV10": 0.23, "HSE06-D3(BJ)": 0.15, "rev-vdW-DF2": 0.32, "RPBE": 1.13}], "agreement": {"margin": 0.03, "all methods but RPBE": {"on_each_member's_sign": {"agree": 2, "disagree": 0}, "on_each_pair's_order": {"agree": 1, "disagree": 0}}, "all methods": {"on_each_member's_sign": {"agree": 2, "disagree": 0}, "on_each_pair's_order": {"agree": 0, "disagree": 1}}, "HSE06-D3(BJ) against r²SCAN+rVV10": {"on_each_member's_sign": {"agree": 2, "disagree": 0}, "on_each_pair's_order": {"agree": 1, "disagree": 0}, "mean_difference": -0.1, "mean_absolute_difference_as_percent_of_the_mean_size": 34.5, "mean_absolute_difference_in_changes_between_members_as_percent_of_their_mean_size": 33.3}, "rev-vdW-DF2 against r²SCAN+rVV10": {"on_each_member's_sign": {"agree": 2, "disagree": 0}, "on_each_pair's_order": {"agree": 1, "disagree": 0}, "mean_difference": 0.06, "mean_absolute_difference_as_percent_of_the_mean_size": 20.7, "mean_absolute_difference_in_changes_between_members_as_percent_of_their_mean_size": 50.0}, "RPBE against r²SCAN+rVV10": {"on_each_member's_sign": {"agree": 2, "disagree": 0}, "on_each_pair's_order": {"agree": 0, "disagree": 1}, "mean_difference": 0.81, "mean_absolute_difference_as_percent_of_the_mean_size": 279.3, "mean_absolute_difference_in_changes_between_members_as_percent_of_their_mean_size": 150.0}}}]}